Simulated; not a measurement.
{"formula": "Ba2YInTe5", "space_group": "Cmc2_1", "property": "relaxed structure and formation energy", "method": {"name": "r²SCAN+rVV10", "program": "dft", "known_error": "On compounds with a large volume per atom in our tests, it missed measured formation enthalpies by 0.06 eV per atom and volumes by 1.7% on average. Its competing phases and elements may have used any of our builds. Put on one zero, their energies agreed within 0.13 meV per atom in nine of ten, but about one magnetic run in fifty ended in another state."}, "notes": ["A learned potential took the relaxation's first steps, and DFT finished it. No distortion of lower symmetry was looked for, except any that an order of spins or orbitals brings, so the crystal may be unstable against one.", "The values with spin–orbit coupling rest on a further run, with no atom moved. All the others leave it out.", "The hull is built from a list of measured and predicted phases of these elements, in the same method. Most of those were relaxed by a learned potential and then loosely by DFT, which in a few left the potential's cell as it was.", "In our tests the cohesive energies of 22 transition metals missed by 0.4 eV per atom on average, and a compound carries its elements' errors in proportion.", "A label such as Ba1 counts that element's sites, in the structure's order.", "The formation energy is relative to bcc Ba, hcp Y (ferromagnetic in r²SCAN+rVV10, unlike the real metal; the moments lower that metal by about 40 meV per Y atom), fcc In and trigonal Te.", "Our list of phases has no other structure of this formula, so none was compared.", "Without spin–orbit coupling, a narrow gap in r²SCAN+rVV10 of a compound of Sb, Te, Hg or Tl can be too wide as well as too narrow.", "With spin–orbit coupling a gap in r²SCAN+rVV10 is usually too narrow, so it needn't be nearer the real one than the gap without."], "values": {"formation_energy_eV_per_atom": -1.572, "energy_above_hull_meV_per_atom": 0, "cohesive_energy_eV_per_atom": 4.23, "band_gap_eV": 1.06, "gap_is_direct": true, "least_direct_gap_eV": 1.06, "density_g_per_cm3": 5.68, "volume_Å3_per_atom": 36.23, "magnetic_order": "none", "formation_energy_with_spin_orbit_eV_per_atom": -1.565, "band_gap_with_spin_orbit_eV": 0.82, "least_direct_gap_with_spin_orbit_eV": 0.82, "dimensions_of_bonding": 3, "is_polar": true, "nearest_neighbours_Å": {"In–Te": 2.73, "Y–Te": 2.99, "Ba–Te": 3.47}, "neighbours": {"Ba1 and Ba2": "8 Te at 3.47 to 4.11 Å [more Te from 4.93 Å]", "Y": "6 Te at 2.99 to 3.27 Å [YTe₆ octahedron, angles 84 to 96°]", "In": "4 Te (1 at 2.73, 2 at 2.82 and 1 at 2.89 Å) [InTe₄, with angles of 97, 104, 107 and 120°]", "Te1": "2 In at 2.82 Å (107° apart), 1 Y at 3.27 Å and 2 Ba at 3.88 and 4.11 Å", "Te2": "2 Y at 3.05 Å (96° apart) and 3 Ba (1 at 3.51 and 2 at 3.52 Å)", "Te3": "1 In at 2.89 Å, 2 Y at 3.17 Å and 3 Ba (1 at 3.69 and 2 at 3.73 Å)", "Te4": "1 Y at 2.99 Å and 4 Ba (2 at 3.47 and 2 at 3.49 Å)", "Te5": "1 In at 2.73 Å and 4 Ba (2 at 3.50 and 2 at 3.56 Å)"}, "lowest_mixture_of_other_formulas": [{"formula": "BaIn2Te4", "space_group": "Cccm", "share_of_atoms": 0.389, "formation_energy_eV_per_atom": -0.959, "structure_is_from": "the Materials Project"}, {"formula": "BaY2Te4", "space_group": "Pnma", "share_of_atoms": 0.389, "formation_energy_eV_per_atom": -1.85, "structure_is_from": "the Materials Project"}, {"formula": "BaTe", "space_group": "Fm-3m", "share_of_atoms": 0.222, "formation_energy_eV_per_atom": -2.114, "structure_is_from": "the Materials Project"}], "energy_above_that_mixture_meV_per_atom": -10}, "measured": ["Measured at 153 K: a = 4.514 Å, b = 20.087 Å and c = 14.093 Å (Yin et al., Inorganic Chemistry, 2012; COD 4330894). The relaxed volume is 2.1% larger. In the measured cell, the relaxed fractional coordinates put every atom within 0.02 Å of its measured place.", "Measured: band gap 1.36 eV (powder, diffuse reflectance).", "Measured: volume 35.49 Å³/atom (153 K, diffraction)."], "structure": {"cell": {"a": 4.545, "b": 20.228, "c": 14.189}, "sites": [["Ba", "4a", 0, 0.1191, 0], ["Ba", "4a", 0, 0.1304, 0.3663], ["Y", "4a", 0, 0.2088, 0.6642], ["In", "4a", 0, 0.444, 0.249], ["Te", "4a", 0, 0.049, 0.6316], ["Te", "4a", 0, 0.2922, 0.0207], ["Te", "4a", 0, 0.3097, 0.3174], ["Te", "4a", 0, 0.3563, 0.681], ["Te", "4a", 0, 0.4956, 0.921]], "relaxed_in": "r²SCAN+rVV10", "before_relaxation": {"source": "a measured one from the Crystallography Open Database", "space_group": "Cmc2_1", "cell": {"a": 4.514, "b": 20.087, "c": 14.093}, "sites": [["Ba", "4a", 0, 0.119, 0], ["Ba", "4a", 0, 0.1306, 0.3666], ["Y", "4a", 0, 0.2092, 0.6642], ["In", "4a", 0, 0.4444, 0.2483], ["Te", "4a", 0, 0.0492, 0.6314], ["Te", "4a", 0, 0.292, 0.0205], ["Te", "4a", 0, 0.31, 0.3173], ["Te", "4a", 0, 0.3569, 0.6813], ["Te", "4a", 0, 0.4957, 0.9205]]}}, "notes_on_the_results": {"notes": ["Through its 8 Te, Ba1 shares faces with 3 Ba, edges with 3 Ba, 3 Y and 2 In, and corners with 4 Ba, 3 Y and 2 In. Through its 8 Te, Ba2 shares faces with 3 Ba and 1 Y, edges with 3 Ba and 2 Y, and corners with 4 Ba, 2 Y and 5 In. Through its 6 Te, Y shares a face with 1 Ba, edges with 5 Ba, 2 Y and 2 In, and corners with 5 Ba. Through its 4 Te, In shares edges with 2 Ba and 2 Y, and corners with 7 Ba and 2 In (In–Te–In 107°).", "The relaxed crystal is itself among the listed phases, one from the Materials Project, and the Materials Project or the COD lists a sample in its space group.", "No moments survive from a start with parallel spins.", "The band gap is direct, at Γ."]}, "run_times": {"relaxation_and_ground_state": ["r²SCAN+rVV10 single point, 2 runs (18 atoms): 16 s (10 k-points) and 68 s (20 k-points, spin-polarised) on 4 vCPUs.", "r²SCAN+rVV10 relaxation, 2 runs (18 atoms): 84 s (20 k-points, 7 steps) and 2.9 min (81 k-points, 4 steps) on 4 vCPUs (Intel Xeon).", "r²SCAN+rVV10 single point with band energies, 2 runs (18 atoms, 20 k-points): 46 s (bands at 26 k-points) and 65 s (bands at 4 k-points) on 4 vCPUs.", "r²SCAN+rVV10+SOC single point with band energies (18 atoms, 10 k-points, bands at 8 k-points): 80 s on 4 vCPUs (AMD EPYC 9R45).", "r²SCAN+rVV10+SOC single point with band energies (18 atoms, 10 k-points, with a search for the band edges over many further k-points): 5 s on one H100 GPU.", "Together these used 36 vCPU-minutes and 5 s of an H100."]}}